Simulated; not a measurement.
{"material": "AlN with Zn on 16.7% of the cation sites and Hf on 16.7% of the cation sites, as a (0001) film at +3% biaxial strain", "series": ["AlN with 8 X on cation sites and 8 Hf on cation sites, in a cell of 48 formula units, as a film at +3% strain: the element X changes", "AlN with 8 Zn on cation sites and 8 X on cation sites, in a cell of 48 formula units, as a film at +3% strain: the element X changes", "AlN with n Zn on cation sites and n Hf on cation sites, in a cell of 48 formula units, as a film at +3% strain: the number n changes", "AlN with 8 Zn on cation sites and 8 Hf on cation sites, in a cell of 48 formula units, as a film: the strain changes"], "method": "Plane-wave PAW DFT in our DFT code, with static nuclei, in a neutral periodic cell of 48 formula units, Al32Zn8Hf8N48. Structures were searched with the learned potential PET-MAD, which also proposed the steps, and relaxed on r²SCAN+rVV10's forces at the k-point (¼, ¼, ¼). Values in r²SCAN, PBEsol and LDA are each relaxed again in that functional, on its own lattice, and HSE06's are single points on the r²SCAN+rVV10 structures. Energies, gaps and charges are taken on four k-points that include Γ, after a search for lower electronic states, which also tries spin in the main method, and in the others if the gap is narrow. A gap is between the last filled and the first empty level there, a defect's included. The smooth cutoff is centred at 570 eV, or 510 eV in HSE06. The film is a bulk cell with no surfaces, whose plane is held at this strain from the same composition's stress-free wurtzite phase (positive is tensile). Its height is free. The cations are in one fixed quasi-random arrangement. Coordinations are Hoppe's effective ones, with their weighted bond lengths. The layered structure is the wurtzite's own cell, relaxed with each column's mean buckling held at zero, so it needn't be a minimum. Two cells' levels are lined up by the mean electrostatic potential at their N atoms. There is no vibrational, surface or interface energy.", "known_errors": ["The checks against measurements give mean differences, for r²SCAN+rVV10 unless another method is named. Our marks were set beforehand. A value's is in brackets, and changes between compositions or stresses have to be within 50% of their size, with 80% going the right way.", "The lattice constant a, against AlScN and GaScN films: 0.8% off on 13 values (mark 1%); the changes are 31% off; 9 of 9 go the right way. This met our marks.", "The ratio c/a, against AlScN, AlBN, GaScN and ZnMgO films: 0.9% off on 20 values (mark 1.5%); the changes are 33% off; 12 of 12 go the right way. This met our marks.", "The HSE06 gap, against AlScN, AlBN, AlYN and ZnMgO films: 12% off on 13 values (mark 10%); the changes are 39% off; 7 of 8 go the right way. This missed our marks.", "The dopant's share past which rock salt is lower than wurtzite, against where it first appears in films: 33% off on 4 values (mark 25%). This missed our marks. It's 49% against 35 to 40% in AlScN, 37% against 58% in ZnMgO, and 19% against 30% in AlCrN.", "Other dopants weren't checked, nor the effects of vacancies or strain.", "VASP's r²SCAN+rVV10 differs by 1% on 7 energies (of 339 meV per formula unit on average).", "In undoped crystals, on 33 energies (of 350 meV per formula unit on average), the differences from the RPA are 3% for r²SCAN+rVV10, 5% for r²SCAN, 9% for PBEsol, 6% for LDA and 4% for HSE06.", "A doped cell's stress-free phases are searched twice, the second time harder. So a lower form may remain.", "Another quasi-random arrangement of the dopants changed 36 energies between phases by 5% on average, and 27 meV per formula unit at most."], "energy_over_the_wurtzite_phase_meV_per_formula_unit": {"layered hexagonal (held flat)": {"r²SCAN+rVV10": 146.7, "r²SCAN": 155.2, "PBEsol": 120.5, "LDA": 119.6, "HSE06": 154.4, "methods_agree_on_the_sign": "yes"}}, "lowest_of_these": {"r²SCAN+rVV10": "wurtzite", "r²SCAN": "wurtzite", "PBEsol": "wurtzite", "LDA": "wurtzite", "HSE06": "wurtzite"}, "changes": {"from": "AlN with Zn on 16.7% of the cation sites and Hf on 16.7% of the cation sites, as a (0001) film at 0% biaxial strain", "the layered hexagonal (held flat) phase's energy over the wurtzite phase's, in meV per formula unit": {"r²SCAN+rVV10": -169.6, "r²SCAN": -166.5, "PBEsol": -163.2, "LDA": -169.8, "HSE06": -167.0, "methods_agree_on_the_sign": "yes"}, "the wurtzite phase's gap, in eV": {"r²SCAN+rVV10": -0.03, "r²SCAN": -0.02, "PBEsol": -0.05, "LDA": -0.09, "HSE06": 0.0, "methods_agree_on_the_sign": "too close to tell"}, "the wurtzite phase's last filled and first empty levels, in eV": {"HSE06": [0.03, 0.04]}}, "phases": {"wurtzite": {"search": "PET-MAD relaxed 17 starts, of which 17 kept this phase, and r²SCAN+rVV10 refined 1.", "r²SCAN+rVV10": {"a_A": 3.31, "c_A": 4.899, "c_over_a": 1.48, "mean_u": 0.4009, "least_and_most_buckling_of_a_column_A": [0.27, 0.59], "volume_per_cation_site_A3": 23.24, "by_element": {"Al": {"coordination": 3.9, "bond_A": 1.921, "bader_charge_e": 2.49}, "Zn": {"coordination": 3.9, "bond_A": 2.064, "bader_charge_e": 1.09}, "Hf": {"coordination": 4.1, "bond_A": 2.071, "bader_charge_e": 2.35}, "N": {"coordination": 3.8, "bond_A": 1.96, "bader_charge_e": -2.24}}, "mean_stress_in_the_plane_GPa": 9.2}, "r²SCAN": {"a_A": 3.315, "c_A": 4.916}, "PBEsol": {"a_A": 3.315, "c_A": 4.886}, "LDA": {"a_A": 3.288, "c_A": 4.838}, "gap_eV": {"r²SCAN+rVV10": 2.36, "r²SCAN": 2.41, "PBEsol": 1.97, "LDA": 1.89, "HSE06": 3.2}}, "layered hexagonal (held flat)": {"r²SCAN+rVV10": {"a_A": 3.31, "c_A": 4.445, "c_over_a": 1.343, "mean_u": 0.5, "least_and_most_buckling_of_a_column_A": [0.0, 0.0], "volume_per_cation_site_A3": 21.09, "by_element": {"Al": {"coordination": 3.9, "bond_A": 1.909, "bader_charge_e": 2.52}, "Zn": {"coordination": 4.0, "bond_A": 2.025, "bader_charge_e": 1.13}, "Hf": {"coordination": 4.5, "bond_A": 2.063, "bader_charge_e": 2.34}, "N": {"coordination": 4.0, "bond_A": 1.947, "bader_charge_e": -2.26}}, "mean_stress_in_the_plane_GPa": -9.2}, "r²SCAN": {"a_A": 3.315, "c_A": 4.459}, "PBEsol": {"a_A": 3.315, "c_A": 4.441}, "LDA": {"a_A": 3.288, "c_A": 4.398}, "gap_eV": {"r²SCAN+rVV10": 1.1, "r²SCAN": 1.15, "PBEsol": 0.75, "LDA": 0.64, "HSE06": 1.94}, "last_filled_and_first_empty_levels'_shifts_from_the_wurtzite_phase_eV": {"HSE06": [0.75, -0.51]}}}, "r²SCAN+rVV10_structure_of_the_wurtzite_phase": {"cell_A": [[9.93, 0.0, 0.0], [0.0, 11.466, 0.0], [0.0, 0.0, 9.798]], "fractional_positions": {"Al": "0.9933 0.0084 0.0014; 0.1643 0.2418 0.0038; 0.0015 0.1615 0.2532; 0.9929 0.0056 0.5039; 0.1617 0.2472 0.5047; 0.9981 0.1698 0.7516; 0.1697 0.4083 0.7486; 0.9985 0.6746 0.2568; 0.1627 0.9298 0.2524; 0.9954 0.4966 0.5154; 0.9858 0.6695 0.7475; 0.1636 0.9364 0.7530; 0.3311 0.1657 0.2545; 0.5044 0.4018 0.2507; 0.5043 0.2446 0.5125; 0.3369 0.4920 0.0066; 0.5056 0.7553 0.9922; 0.5019 0.9278 0.2583; 0.5114 0.7561 0.5079; 0.4995 0.9173 0.7507; 0.8320 0.2385 0.9981; 0.6651 0.1586 0.2550; 0.6686 0.9979 0.5009; 0.8321 0.2437 0.5058; 0.6723 0.1591 0.7479; 0.8255 0.4103 0.7505; 0.6590 0.4986 0.9928; 0.8350 0.9255 0.2560; 0.6706 0.5000 0.5103; 0.8295 0.7555 0.5027; 0.6707 0.6688 0.7574; 0.8327 0.9220 0.7528", "Zn": "0.1637 0.4043 0.2527; 0.3388 0.9992 0.0044; 0.3407 0.0080 0.4996; 0.3282 0.1585 0.7458; 0.5035 0.4155 0.7460; 0.3478 0.6623 0.7550; 0.6674 0.9928 0.0020; 0.8285 0.7647 0.9997", "Hf": "0.0002 0.4965 0.9819; 0.1615 0.7615 0.9727; 0.1677 0.7584 0.5110; 0.4989 0.2455 0.9770; 0.3344 0.6705 0.2247; 0.3347 0.4926 0.4904; 0.8358 0.4100 0.2463; 0.6726 0.6708 0.2350", "N": "0.9975 0.0036 0.1973; 0.1616 0.2370 0.1964; 0.9953 0.1674 0.4467; 0.1496 0.4142 0.4595; 0.9969 0.0077 0.6956; 0.1519 0.2530 0.6951; 0.9976 0.1718 0.9464; 0.1796 0.4094 0.9468; 0.9960 0.5158 0.1925; 0.1540 0.7603 0.1985; 0.9942 0.6616 0.4559; 0.1465 0.9216 0.4445; 0.9955 0.4985 0.7145; 0.1528 0.7588 0.7218; 0.9916 0.6670 0.9389; 0.1527 0.9335 0.9454; 0.3329 0.0007 0.2180; 0.5042 0.2430 0.1969; 0.3336 0.1882 0.4468; 0.5190 0.4090 0.4465; 0.3324 0.9852 0.6995; 0.5129 0.2421 0.7052; 0.3207 0.1684 0.9547; 0.4977 0.4250 0.9564; 0.3453 0.4902 0.2084; 0.5050 0.7666 0.1914; 0.3454 0.6742 0.4426; 0.5154 0.9101 0.4477; 0.3221 0.4961 0.6944; 0.5140 0.7504 0.6987; 0.3400 0.6606 0.9819; 0.4992 0.9071 0.9401; 0.6685 0.9998 0.2127; 0.8331 0.2365 0.1953; 0.6688 0.1655 0.4501; 0.8341 0.4154 0.4561; 0.6688 0.9984 0.6941; 0.8331 0.2498 0.6976; 0.6790 0.1644 0.9397; 0.8196 0.4072 0.9526; 0.6601 0.4907 0.1921; 0.8452 0.7613 0.2133; 0.6693 0.6638 0.4472; 0.8352 0.9181 0.4513; 0.6803 0.5080 0.7007; 0.8301 0.7533 0.6961; 0.6604 0.6611 0.9573; 0.8450 0.9255 0.9408"}}, "run_times": ["one phase's search with PET-MAD, and its r²SCAN+rVV10 relaxations in our DFT code (96 atoms): 194 s on 4 vCPUs (AMD EPYC).", "one phase's search with PET-MAD, and its r²SCAN+rVV10 relaxations in our DFT code (96 atoms): 160 s on 8 vCPUs (AMD EPYC).", "one phase's r²SCAN+rVV10 relaxations in our DFT code as a clamped film, with starts and steps from PET-MAD (96 atoms): 155 s on 8 vCPUs (Intel Xeon).", "one route's r²SCAN+rVV10 relaxations and elastic bands in our DFT code, with starts and steps from PET-MAD (96 atoms): 644 s on 8 vCPUs (AMD EPYC 9755).", "r²SCAN+rVV10 single points in our DFT code, with a search for lower electronic states and Bader charges (96 atoms): 582 s on 8 vCPUs (AMD EPYC 9755).", "the phases, bands and saddle relaxed again in r²SCAN, in our DFT code, with steps from PET-MAD (96 atoms): 550 s on 8 vCPUs (AMD EPYC 9755).", "r²SCAN single points in our DFT code, with a search for lower electronic states (96 atoms): 236 s on 8 vCPUs (AMD EPYC 9755).", "the phases, bands and saddle relaxed again in PBEsol, in our DFT code, with steps from PET-MAD (96 atoms): 467 s on 8 vCPUs (AMD EPYC 9755).", "PBEsol single points in our DFT code, with a search for lower electronic states (96 atoms): 59 s on 8 vCPUs (AMD EPYC 9755).", "the phases, bands and saddle relaxed again in LDA, in our DFT code, with steps from PET-MAD (96 atoms): 362 s on 8 vCPUs (AMD EPYC 9755).", "LDA single points in our DFT code, with a search for lower electronic states (96 atoms): 287 s on 8 vCPUs (AMD EPYC 9755).", "HSE06 single points in our DFT code, with a search for lower electronic states (96 atoms): 60 s on one H100."]}